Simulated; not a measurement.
{"formula": "MgTe2O5", "space_group": "Pbcn", "property": "large polarons", "method": {"name": "r²SCAN, by Fröhlich's model and Feynman's solution of it, from the band masses, the Born charges and the vibrations at Γ", "program": "dft", "known_error": "In our tests on six simple semiconductors and halides, the electrons' coupling lay within 20% of the value that follows from measurements in five (listed by Devreese, arXiv:cond-mat/0004497) and was half of it in CuCl (whose measured phonon we took from memory), and holes, edges of d or f bands and compounds of Pb, Bi or Po weren't tested."}, "notes": ["Spin–orbit coupling is left out. Where an edge is made of the levels of Te, other than s levels, it can change that carrier's mass severalfold, and the other values change with the mass.", "Masses are in electron masses, at the polar phonons' energy from each band edge, and α is the Fröhlich coupling. The model leaves out short-range forces, which can trap a carrier whatever its α.", "Here k is in the reciprocal vectors of the cell that is given.", "The remaining notes are on the crystal's structure and ground state.", "The gap in r²SCAN is typically 20 to 30% too narrow, by our tests."], "structure": {"cell": {"a": 7.291, "b": 10.697, "c": 5.988}, "sites": [["Mg", "4c", 0, 0.0574, 0.25], ["Te", "8d", 0.1347, 0.3455, 0.009], ["O", "4c", 0, 0.4372, 0.25], ["O", "8d", 0.1485, 0.066, 0.5504], ["O", "8d", 0.1897, 0.2051, 0.1832]], "relaxed_in": "r²SCAN", "starting_structure": "a measured one from the Crystallography Open Database"}, "values": {"electron_frohlich_coupling": 3.27, "electron_polaron_binding_meV": 176, "electron_polaron_mass_m_e": 2.4, "hole_frohlich_coupling": 2.57, "hole_polaron_binding_meV": 138, "hole_polaron_mass_m_e": 1.2, "mean_longitudinal_polar_phonon_meV": 52}, "ground_state": {"method": "r²SCAN", "program": "dft", "energy_above_hull_meV_per_atom": 10, "magnetic_order": "none"}, "notes_on_the_results": {"notes": ["ε∞ is 4.15 and ε₀ is 14.6, and 1/ε∞ − 1/ε₀, as a mean over directions, is 0.169. The longitudinal polar modes that screen most lie between 14 and 98 meV. One mean stands for them only roughly.", "Electrons, at Γ: the conductivity mass is 1.1, and α uses ⟨√m⟩² = 1.2. Summed over the polar modes, α is 3.27, and with a mean phonon of 52 meV the length √(ħ/2mω) is 7.8 Å. The polaron is bound by 176 meV, and its mass is 2.4. By direction and band, the masses run from about 0.63 to 2.7 or more, so one mass stands for them only roughly. Another valley at a point near k = (0.42, 0.48, 0.19), 0.13 eV further from the gap, is left out.", "Holes, at Γ: the conductivity mass is 0.66, and α uses ⟨√m⟩² = 0.75. Summed over the polar modes, α is 2.57, and with a mean phonon of 52 meV the length √(ħ/2mω) is 9.9 Å. The polaron is bound by 138 meV, and its mass is 1.2. With the band's anisotropy, the coupling is taken to add to the polaron's mass as α = 2.92 would in a round band. By direction and band, the masses run from about 0.34 to 1.5 or more, so one mass stands for them only roughly."]}, "run_times": {"this_property": ["r²SCAN DFPT Γ-point phonons, permittivity and Born charges with their ground state (32 atoms, 36 k-points, further k-points of its own for the field's response): 3.0 min on 16 vCPUs (Intel Xeon).", "r²SCAN single point with band energies, 4 runs (32 atoms, 24 k-points): from 8 s (bands at 10 k-points) to 17 s (bands at 56 k-points) on 16 vCPUs (AMD EPYC), summing to 44 s.", "Together these used 60 vCPU-minutes."]}}